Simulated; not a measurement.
{"formula": "Pb2(VO)3(SeO3)5", "space_group": "Pnma", "property": "a calculation that gave no result", "of": "relaxed structure and ground state", "method": {"name": "PBEsol", "program": "VASP 6.6.1", "in_general": "The crystal is relaxed with density functional theory in VASP, a plane-wave PAW code, using PBEsol, a GGA functional, with spin. DFT starts from a learned potential's guess (PET-MAD or PET-OMat) where that lies near the starting structure, and from the starting structure too where the guess goes far. A few collinear magnetic orders are tried wherever a moment survives, and the relaxation keeps the starting symmetry unless such an order lowers it. All this is at 0 K, for perfectly ordered crystals, without zero-point energy, spin–orbit coupling, a Hubbard U or long-range dispersion forces. VASP gives the energies, forces and stresses, and our own optimiser moves the atoms and the cell, with the stress corrected for the finite cutoff."}, "notes": ["Its times may leave out other runs that it had begun."], "structure": {"relaxed_in": null, "starting_structure": "a measured one from the Crystallography Open Database", "before_relaxation": {"space_group": "Pnma", "cell": {"a": 17.013, "b": 10.71, "c": 9.059}, "sites": [["Pb", "4c", 0.1918, 0.25, 0.1327], ["Pb", "4c", 0.2823, 0.25, 0.644], ["V", "4c", 0.4787, 0.25, 0.5202], ["V", "8d", 0.1573, 0.5075, 0.4729], ["Se", "4c", 0.0622, 0.25, 0.6052], ["Se", "8d", 0.0455, 0.0188, 0.1835], ["Se", "8d", 0.1869, 0.519, 0.8268], ["O", "4c", 0.0421, 0.25, 0.7823], ["O", "4c", 0.4294, 0.25, 0.3704], ["O", "8d", 0.058, 0.1164, 0.0352], ["O", "8d", 0.0869, 0.605, 0.4687], ["O", "8d", 0.0887, 0.6137, 0.1181], ["O", "8d", 0.1191, 0.0821, 0.2867], ["O", "8d", 0.1292, 0.1309, 0.6037], ["O", "8d", 0.2156, 0.5633, 0.6531], ["O", "8d", 0.2422, 0.6227, 0.9207], ["O", "8d", 0.2488, 0.6019, 0.3646]]}}, "notes_on_the_results": {"notes": ["It was stopped before it finished."]}, "run_times": {"this_calculation": ["The learned potential PET-OMat, first guess at the structure, which DFT may not use (112 atoms): 21 s on 4 vCPUs (AMD EPYC).", "VASP, PBEsol single point (112 atoms, 4 k-points, spin-polarised, light settings): 44 min on 32 vCPUs (AMD EPYC).", "The learned potential PET-OMat, finite-difference Hessian to precondition DFT's relaxation (112 atoms): 38 s on 4 vCPUs (AMD EPYC).", "VASP, PBEsol relaxation, unfinished (112 atoms, 8 k-points, spin-polarised): 10 h on 32 vCPUs (AMD EPYC).", "Together these used 344 vCPU-hours."]}}